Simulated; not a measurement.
{"series": "Sn on Ge's site in different crystals, at a charge of 0, as a scatterer of heat", "what_changes": "the host, in order of its own conductivity", "about": "These values are gathered from the members' own records, and the series may have further members that aren't given here. A pair of members is compared in the methods that have both. The methods disagree on it if two put it in opposite orders, each by more than any stated margin, and it's otherwise too close to tell if one is within that margin. Signs are counted likewise. A percentage is null where the mean size is within the margin. Agreement between methods doesn't show that they're right.", "quantities": [{"quantity": "the thermal resistivity that 1e20 defects per cm³ add at 300 K, in m K/kW", "methods_and_checks": ["Each value is from VASP's force constants in that method, our T-matrix for one defect, and phono3py's Boltzmann equation, with our own sum over the three lowest branches. HSE06 and PBEsol take part of their force constants from r²SCAN, so the three aren't independent. Scattering by free carriers is left out, and for dopants that give them the measured added resistivity is typically four times r²SCAN's. For other impurities r²SCAN's is typically off by a factor of 1.6, either way. Both missed our pass mark of 1.5. Defects nearly always lower the conductivity, so the tally of signs says little here."], "members": [{"member": "rutile GeO2", "r²SCAN": 2.96, "HSE06": 2.87, "PBEsol": 3.35}, {"member": "Ge", "r²SCAN": 4.29, "HSE06": 4.04, "PBEsol": 4.79}, {"member": "ordered SiGe", "r²SCAN": 6.01, "HSE06": 5.73, "PBEsol": 6.21}], "agreement": {"all methods": {"on_each_member's_sign": {"agree": 3, "disagree": 0}, "on_each_pair's_order": {"agree": 3, "disagree": 0}}, "HSE06 against r²SCAN": {"on_each_member's_sign": {"agree": 3, "disagree": 0}, "on_each_pair's_order": {"agree": 3, "disagree": 0}, "mean_difference": -0.207, "mean_absolute_difference_as_percent_of_the_mean_size": 4.7, "mean_absolute_difference_in_changes_between_members_as_percent_of_their_mean_size": 6.2}, "PBEsol against r²SCAN": {"on_each_member's_sign": {"agree": 3, "disagree": 0}, "on_each_pair's_order": {"agree": 3, "disagree": 0}, "mean_difference": 0.363, "mean_absolute_difference_as_percent_of_the_mean_size": 8.2, "mean_absolute_difference_in_changes_between_members_as_percent_of_their_mean_size": 9.8}}}, {"quantity": "the fall in the conductivity, as a mean over directions, at 300 K with 1e20 defects per cm³, in per cent", "methods_and_checks": ["Each value is from VASP's force constants in that method, our T-matrix for one defect, and phono3py's Boltzmann equation, with our own sum over the three lowest branches. HSE06 and PBEsol take part of their force constants from r²SCAN, so the three aren't independent. Scattering by free carriers is left out, and for dopants that give them the measured added resistivity is typically four times r²SCAN's. For other impurities r²SCAN's is typically off by a factor of 1.6, either way. Both missed our pass mark of 1.5. Defects nearly always lower the conductivity, so the tally of signs says little here."], "members": [{"member": "rutile GeO2", "r²SCAN": 13.6, "HSE06": 12.9, "PBEsol": 13.1}, {"member": "Ge", "r²SCAN": 19.9, "HSE06": 20.4, "PBEsol": 18.8}, {"member": "ordered SiGe", "r²SCAN": 43.4, "HSE06": 43.3, "PBEsol": 40.0}], "agreement": {"margin": 1.0, "all methods": {"on_each_member's_sign": {"agree": 3, "disagree": 0}, "on_each_pair's_order": {"agree": 3, "disagree": 0}}, "HSE06 against r²SCAN": {"on_each_member's_sign": {"agree": 3, "disagree": 0}, "on_each_pair's_order": {"agree": 3, "disagree": 0}, "mean_difference": -0.1, "mean_absolute_difference_as_percent_of_the_mean_size": 1.7, "mean_absolute_difference_in_changes_between_members_as_percent_of_their_mean_size": 4.0}, "PBEsol against r²SCAN": {"on_each_member's_sign": {"agree": 3, "disagree": 0}, "on_each_pair's_order": {"agree": 3, "disagree": 0}, "mean_difference": -1.67, "mean_absolute_difference_as_percent_of_the_mean_size": 6.5, "mean_absolute_difference_in_changes_between_members_as_percent_of_their_mean_size": 9.7}}}, {"quantity": "the guest's mean stiffness against being moved alone, as a change in per cent from that of the atom that it replaces", "methods_and_checks": ["Each value is from VASP's force constants in that method, our T-matrix for one defect, and phono3py's Boltzmann equation, with our own sum over the three lowest branches. HSE06 and PBEsol take part of their force constants from r²SCAN, so the three aren't independent. Scattering by free carriers is left out, and for dopants that give them the measured added resistivity is typically four times r²SCAN's. For other impurities r²SCAN's is typically off by a factor of 1.6, either way. Both missed our pass mark of 1.5."], "members": [{"member": "rutile GeO2", "r²SCAN": 16.0, "HSE06": 16.0, "PBEsol": 16.0}, {"member": "Ge", "r²SCAN": 0.0, "HSE06": -1.0, "PBEsol": -1.0}, {"member": "ordered SiGe", "r²SCAN": -1.0, "HSE06": -2.0, "PBEsol": -2.0}], "agreement": {"margin": 2.0, "all methods": {"on_each_member's_sign": {"agree": 1, "disagree": 0, "too_close_to_tell": 2}, "on_each_pair's_order": {"agree": 2, "disagree": 0, "too_close_to_tell": 1}}, "HSE06 against r²SCAN": {"on_each_member's_sign": {"agree": 1, "disagree": 0, "too_close_to_tell": 2}, "on_each_pair's_order": {"agree": 2, "disagree": 0, "too_close_to_tell": 1}, "mean_difference": -0.667, "mean_absolute_difference_as_percent_of_the_mean_size": 11.8, "mean_absolute_difference_in_changes_between_members_as_percent_of_their_mean_size": 5.9}, "PBEsol against r²SCAN": {"on_each_member's_sign": {"agree": 1, "disagree": 0, "too_close_to_tell": 2}, "on_each_pair's_order": {"agree": 2, "disagree": 0, "too_close_to_tell": 1}, "mean_difference": -0.667, "mean_absolute_difference_as_percent_of_the_mean_size": 11.8, "mean_absolute_difference_in_changes_between_members_as_percent_of_their_mean_size": 5.9}}}]}